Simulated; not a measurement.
{"formula": "Ti6VNi5", "space_group": "P2/m", "property": "magnetic ground state among collinear orders", "method": {"name": "r²SCAN", "program": "dft", "known_error": "On metals of V to Ni other than oxides and halides in our tests, it told rightly whether a magnet has a net moment or is an antiferromagnet in 82 of 96, made strong magnets' net moments 14% too large on average, and gave moments to 13 of 22 that have no magnetic order. Its competing phases and elements may have used any of our builds. Put on one zero, their energies agreed within 0.13 meV per atom in nine of ten, but about one magnetic run in fifty ended in another state."}, "notes": ["The moments are spins alone, and a site's is that within a sphere whose radius is about 0.4 of its atom's shortest bond.", "A label such as Ti1 counts that element's sites, in the structure's order.", "The polarisation is averaged over about 0.1 eV.", "Moments that are too large can reverse the polarisation's sign, as they do in iron.", "In our tests r²SCAN made most magnetic metals' net moments too large, a few by over half. A weak moment can be several times too large, and even a large one may not be real."], "caution": "Some of these results are doubtful; see the notes after them.", "values": {"magnetic_order": "ferrimagnetic", "kind_of_order_is_decided_in_this_method": true, "net_moment_μB_per_formula_unit": 0.54, "magnetisation_T": 0.038, "site_moments_μB": {"Ti1": 0.07, "Ti2": 0.39, "V": -1.8, "Ni1": 0.46, "Ni3": 0.05}, "spin_polarisation_at_fermi_level_percent": 39, "list_of_orders": [{"order": "parallel spins on V with Ni1 opposed", "energy_meV_per_magnetic_atom": 0}, {"order": "spins opposed in none of the V–V pairs at 4.36 Å, all at 5.95 Å and none at 6.57 Å", "energy_meV_per_magnetic_atom": 31}, {"order": "spins opposed in all of the V–V pairs at 4.36 Å, none at 5.95 Å and none at 6.57 Å", "energy_meV_per_magnetic_atom": 31}, {"order": "spins opposed in all of the V–V pairs at 4.36 Å, half at 5.95 Å and none at 6.57 Å", "energy_meV_per_magnetic_atom": 44}]}, "structure": {"cell": {"a": 4.358, "b": 5.952, "c": 6.57, "beta": 104.93}, "sites": [["Ti", "2i", 0, 0.2564, 0], ["Ti", "4o", 0.3548, 0.2513, 0.6531], ["V", "1d", 0.5, 0, 0], ["Ni", "1e", 0.5, 0.5, 0], ["Ni", "2m", 0.1048, 0, 0.3135], ["Ni", "2n", 0.1026, 0.5, 0.3188]], "relaxed_in": "r²SCAN", "starting_structure": "a calculated one from the Alexandria database"}, "ground_state": {"method": "r²SCAN", "program": "dft", "energy_above_hull_meV_per_atom": 49}, "notes_on_the_results": {"notes": ["By their coarse meshes of k-points, the list's energies can be several meV off.", "This is the lowest state found from 11 collinear starts. The list's distances and energies, per V, are from rougher runs with fewer k-points, on the structure relaxed from parallel spins. With the two compared states relaxed and with the full k-points, the best other state whose large spins aren't parallel lies 9.3 meV per V higher. The list leaves out further states, from +60 up.", "By our own fit to the orders' energies, the V–V pairs at 4.36 Å favour opposed spins, yet this order has them parallel. So a non-collinear order, which this search leaves out, may be lower."]}}